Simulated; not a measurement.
{"formula": "CsFeI3", "space_group": "C2/c", "property": "band gap and magnetic moments under pressure", "method": {"name": "r²SCAN+U+rVV10 (U = 2.5 eV on Fe), from cells of slightly less and more volume with the shape and atoms relaxed, at 0 K", "program": "dft", "known_error": "In our tests of r²SCAN on nine mostly stiff crystals without moments, the gap's dE/d ln V was on average 1.0 eV from the measured one and its dE/dP 7 meV per GPa, though a soft crystal's error per GPa can be many times that, and those tests say nothing of a magnet's slopes."}, "notes": ["The slopes leave out spin–orbit coupling, which can change them.", "The remaining notes are on the crystal's structure and ground state.", "In our tests on five chlorides and bromides, the gap in r²SCAN with a U was up to 1.5 eV too narrow.", "With spin–orbit coupling a gap in r²SCAN+U+rVV10 is usually too narrow, so it needn't be nearer the real one than the gap without.", "r²SCAN+U+rVV10 can choose the wrong magnetic order, or give one to a crystal that really has none.", "With a U, an order of the d orbitals can distort a crystal far more than it really does."], "caution": "Some of these results are doubtful; see the notes after them.", "values": {"gap_slope_with_pressure_meV_per_GPa": -57.9, "gap_slope_with_log_volume_eV": 0.92, "least_direct_gap_slope_with_log_volume_eV": 0.7, "log_moment_slope_with_log_volume": 0.05, "hydrostatic_bulk_modulus_GPa": 16.0}, "structure": {"cell": {"a": 8.067, "b": 14.073, "c": 6.804, "beta": 90.55}, "sites": [["Cs", "4e", 0, 0.3313, 0.25], ["Fe", "4a", 0, 0, 0], ["I", "4e", 0, 0.8356, 0.25], ["I", "8f", 0.246, 0.0809, 0.2618]], "relaxed_in": "r²SCAN+U+rVV10 (U = 2.5 eV on Fe)", "starting_structure": "a calculated one from the Materials Cloud three-dimensional crystals database, as copied in the data set Massive Atomic Diversity"}, "ground_state": {"method": "r²SCAN+U+rVV10", "program": "dft", "energy_above_hull_meV_per_atom": 0, "band_gap_eV": 2.5, "band_gap_with_spin_orbit_eV": 2.33, "magnetic_order": "antiferromagnetic"}, "notes_on_the_results": {"notes": ["With 2% less and more volume (steps of 0.02 in ln V), and the shape and atoms relaxed, in the same magnetic order, the pressure changes by +0.34 and −0.30 GPa, which is a bulk modulus of 16.0 GPa. Each 1% of volume changes a by 0.32%, b by 0.34% and c by 0.34%, and the angles too.", "The r²SCAN+U+rVV10 gap changes by −19 meV when squeezed and by +18 meV when stretched, so dE/d ln V is 0.92 eV and dE/dP is −57.9 meV per GPa.", "The least direct gap changes by −14 meV when squeezed and by +14 meV when stretched, so its dE/d ln V is 0.70 eV and its dE/dP is −44.1 meV per GPa.", "The integral of the spin density's size, which is 0.78 μB per atom, changes by −0.10% when squeezed and by +0.09% when stretched, so d ln m/d ln V is 0.05.", "A slope of under 1 eV in the volume is within the method's error, so even its sign is unsure.", "The remaining notes are on the crystal's structure and ground state.", "The crystal's relaxation began in space group P6_3/mmc with 10 atoms in the primitive cell, and didn't keep that symmetry.", "The ground state's band edges weren't searched for again with spin–orbit coupling, so its gap with that may be too wide."]}, "run_times": {"this_property": ["r²SCAN+U+rVV10 relaxation in a fixed cell, 9 runs (20 atoms, 48 k-points, spin-polarised): from 49 s (1 step) to 2.1 min (4 steps) on 16 vCPUs (AMD EPYC), summing to 14 min.", "r²SCAN+U+rVV10 single point with band energies, 3 runs (20 atoms, 48 k-points, spin-polarised): from 52 s (bands at 48 k-points) to 90 s (bands at 41 k-points) on 16 vCPUs (AMD EPYC), summing to 3.7 min.", "Together these used 4.6 vCPU-hours."]}}